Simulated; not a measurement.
{"formula": "Li2BeF4", "space_group": "R-3", "property": "relaxed structure and ground state", "method": {"name": "vdW-DF-cx", "program": "VASP 6.6.1", "in_general": "The crystal is relaxed with density functional theory in VASP, a plane-wave PAW code, using vdW-DF-cx, a nonlocal van der Waals functional, with spin. DFT starts from a learned potential's guess (PET-MAD or PET-OMat) where that lies near the starting structure, and from the starting structure too where the guess goes far. A few collinear magnetic orders are tried wherever a moment survives, and the relaxation keeps the starting symmetry unless such an order lowers it. All this is at 0 K, for perfectly ordered crystals, without zero-point energy, spin–orbit coupling or a Hubbard U. VASP gives the energies, forces and stresses, and our own optimiser moves the atoms and the cell, with the stress corrected for the finite cutoff."}, "values": {"volume_Å3_per_atom": 11.28, "density_g_per_cm3": 2.08, "formation_energy_eV_per_atom": -3.156, "band_gap_eV": 7.76, "least_direct_gap_eV": 7.76, "magnetic_order": "none"}, "structure": {"cell": {"a": 13.479, "c": 9.03}, "sites": [["Li", "18f", 0.0153, 0.2069, 0.0847], ["Li", "18f", 0.0207, 0.2144, 0.4184], ["Be", "18f", 0.0143, 0.2109, 0.7503], ["F", "18f", 0.0056, 0.3227, 0.7507], ["F", "18f", 0.0741, 0.2031, 0.8954], ["F", "18f", 0.0806, 0.2079, 0.6078], ["F", "18f", 0.1054, 0.2168, 0.2514]], "relaxed_in": "vdW-DF-cx", "starting_structure": "a measured one from the Crystallography Open Database", "before_relaxation": {"space_group": "R-3", "cell": {"a": 13.29, "c": 8.91}, "sites": [["Li", "18f", 0.0163, 0.2073, 0.0849], ["Li", "18f", 0.0215, 0.2154, 0.4184], ["Be", "18f", 0.0155, 0.2117, 0.7507], ["F", "18f", 0.0059, 0.3232, 0.7514], ["F", "18f", 0.075, 0.2035, 0.8959], ["F", "18f", 0.0818, 0.2092, 0.6077], ["F", "18f", 0.1058, 0.2163, 0.2519]]}}, "measured": ["Measured at an unlisted temperature: a = 13.290 Å and c = 8.910 Å (Burns and Gordon, Acta Crystallographica 20, 135, 1966; COD 2310361). The relaxed volume is 4.2% larger. In the measured cell, the relaxed fractional coordinates put every atom within 0.02 Å of its measured place."], "notes_on_the_results": {"notes": ["Relaxed Li₂BeF₄: space group R-3, 42 atoms in the primitive cell, 11.28 Å³ per atom, 2.08 g/cm³", "Neighbours: Li1 and Li2 have 4 F at 1.88 to 1.92 Å [LiF₄ tetrahedron, angles 105 to 117°]. Be has 4 F (2 at 1.57 and 2 at 1.58 Å) [BeF₄ tetrahedron]. F1, F2, F3 and F4 have 1 Be at 1.57 to 1.58 Å and 2 Li at 1.88 to 1.92 Å. The shortest Li–Be distance is 3.00 Å and Li–Li 3.01 Å.", "Formation energy: −3.156 eV per atom, from bcc Li (space group Im-3m), hcp Be (space group P6_3/mmc) and F₂ molecules.", "Magnetism: no moments survive from a start with parallel spins.", "Band gap (vdW-DF-cx): 7.76 eV, direct, at Γ. The valence bands are as high at a point near k = (0.07, 0, 0.27), to within 0.01 eV. Here k is in the reciprocal axes of the conventional cell."]}, "run_times": {"this_calculation": ["The learned potential PET-MAD, first guess at the structure, which DFT may not use (42 atoms): 11 s on 4 vCPUs (AMD EPYC).", "VASP, vdW-DF-cx single point, 2 runs (42 atoms): 1.9 min (3×3×3 k-mesh, spin-polarised, light settings) and 3.0 min (54 k-points) on 32 vCPUs (AMD EPYC).", "The learned potential PET-OMat, finite-difference Hessian to precondition DFT's relaxation (42 atoms): 12 s on 4 vCPUs (AMD EPYC).", "VASP, vdW-DF-cx relaxation (42 atoms, 3×3×3 k-mesh, 4 steps): 6.6 min on 32 vCPUs (AMD EPYC).", "VASP, vdW-DF-cx single point with band energies (42 atoms, 3×3×3 k-mesh, bands at 70 k-points): 8.7 min on 32 vCPUs (AMD EPYC).", "Together these used 11 vCPU-hours."]}}